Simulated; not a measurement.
{"formula": "BiIn2Te4", "space_group": "P4/nnc", "property": "a calculation that gave no result", "of": {"calculation": "an absorption spectrum with spin–orbit coupling", "settings": {"gap": "HSE06", "wavelength": 589, "thickness": 500}}, "method": {"name": "an absorption spectrum with spin–orbit coupling, for the crystal as relaxed in r²SCAN+rVV10", "program": "dft"}, "notes": ["The remaining notes are on the crystal's structure and ground state.", "Without spin–orbit coupling, the gap in r²SCAN+rVV10 of a compound of Pb, Bi or Po can be far wider than the real one, as it is in PbTe and Bi₂Te₃.", "With spin–orbit coupling a gap in r²SCAN+rVV10 is usually too narrow, so it needn't be nearer the real one than the gap without."], "caution": "The crystal's structure or ground state is in some doubt; see the notes after the results.", "structure": {"origin_choice": 2, "cell": {"a": 8.384, "c": 14.371}, "sites": [["Bi", "4e", 0.25, 0.25, 0.1386], ["In", "4c", 0.25, 0.75, 0.75], ["In", "4d", 0.25, 0.75, 0], ["Te", "16k", 0.0588, 0.5751, 0.1258]], "relaxed_in": "r²SCAN+rVV10", "starting_structure": "a guess, made by putting other elements into another crystal's structure, and relaxing or resizing it with learned potentials"}, "ground_state": {"method": "r²SCAN+rVV10", "program": "dft", "energy_above_hull_meV_per_atom": 0, "magnetic_order": "none"}, "notes_on_the_results": {"notes": ["It was stopped before it finished.", "The remaining notes are on the crystal's structure and ground state.", "The ground state's band edges weren't searched for again with spin–orbit coupling, so its gap with that may be too wide."]}, "run_times": {"this_calculation": ["r²SCAN single point (28 atoms, 8 k-points): 25 s on 4 vCPUs (AMD EPYC).", "r²SCAN single point (28 atoms, 75 k-points): 19 s on 16 vCPUs (AMD EPYC).", "r²SCAN single point with band energies, 4 runs (28 atoms, 8 k-points): from 20 s (bands at 12 k-points) to 42 s (bands at 46 k-points) on 16 vCPUs (AMD EPYC), summing to 1.9 min.", "r²SCAN+SOC single point with band energies (28 atoms, 8 k-points, with a search for the band edges over many further k-points): 44 s on 16 vCPUs (AMD EPYC).", "r²SCAN+SOC single point with independent-particle optics, out of memory (28 atoms, 75 k-points, 600-point k-mesh for the optics, 342 empty bands): 3 s on 16 vCPUs (AMD EPYC).", "r²SCAN single point with independent-particle optics (28 atoms, 75 k-points, 600-point k-mesh for the optics, 171 empty bands): 17 min on 16 vCPUs (AMD EPYC).", "Together these used 5.4 vCPU-hours."]}}